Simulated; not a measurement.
{"formula": "Sr7CaPd2O12", "space_group": "R32", "property": "Seebeck coefficient against doping and temperature", "of": {"carriers": "holes"}, "method": {"name": "Boltzmann equation at a constant relaxation time, on r²SCAN's bands with spin–orbit coupling", "program": "The DFT code and BoltzTraP2 26.3.1", "known_error": "In our only tests with gaps over 1 eV in r²SCAN, on three oxides and TiCoSb, whose gaps reach 2.2 eV, it fell short of all 14 measured coefficients, typically by a third."}, "notes": ["BoltzTraP2 interpolated the bands from 87 k-points that symmetry leaves distinct, and misses further points near the edges by about 1 meV.", "Each mass is that of one parabolic band with as many holes and the same conductivity or Seebeck coefficient.", "The values without an axis are for grains of all orientations side by side.", "While one sign of carrier conducts, the coefficient depends on how the relaxation time changes with energy, and not on its length. The second set of values has scattering in proportion to the density of states, which in doped crystals missed measurements by more, nearly always falling short, and sometimes had the wrong sign.", "Doping only moves the Fermi level in the static crystal's bands, which is crude at 10²¹ per cm³. Phonon drag and polarons are left out, and whether the crystal can be so doped or so heated isn't calculated.", "The remaining notes are on the crystal's structure and ground state.", "In our tests on compounds of Rh, Ir, Pd, Pt or Au with oxygen or a halogen, the gap in r²SCAN was typically 30 to 50% narrower than HSE06's, which may itself be too wide."], "caution": "Some of these results are doubtful; see the notes after them.", "structure": {"cell": {"a": 9.721, "c": 11.686}, "sites": [["Sr", "3a", 0, 0, 0], ["Sr", "9d", 0.3686, 0, 0], ["Sr", "9e", 0.6336, 0, 0.5], ["Ca", "3b", 0, 0, 0.5], ["Pd", "6c", 0, 0, 0.2536], ["O", "18f", 0.0255, 0.1833, 0.1518], ["O", "18f", 0.0254, 0.8445, 0.643]], "relaxed_in": "r²SCAN", "starting_structure": "a guess, made by putting other elements into another crystal's structure, and relaxing or resizing it with learned potentials"}, "values": {"net_doping_per_cm3": [1e+18, 1e+19, 1e+20, 1e+21], "seebeck_coefficient_microvolt_per_K": {"300 K": [583, 386, 204, 94], "600 K": [722, 524, 330, 161], "900 K": [792, 594, 397, 210]}, "seebeck_coefficient_with_scattering_by_density_of_states_microvolt_per_K": {"300 K": [512, 315, 131, -19], "600 K": [628, 430, 234, 56], "900 K": [699, 500, 303, 114]}, "seebeck_coefficient_by_axis_microvolt_per_K": {"a": {"300 K": [580, 384, 201, 91], "600 K": [722, 524, 330, 164], "900 K": [798, 600, 403, 218]}, "c": {"300 K": [587, 390, 208, 98], "600 K": [722, 524, 330, 157], "900 K": [785, 587, 389, 200]}}, "conductivity_over_relaxation_time_1e18_per_ohm_m_s": {"300 K": [0.013, 0.13, 1.2, 7.6], "600 K": [0.007, 0.069, 0.67, 5.1], "900 K": [0.0044, 0.044, 0.43, 3.7]}, "conductivity_over_relaxation_time_by_axis_1e18_per_ohm_m_s": {"a": {"300 K": [0.011, 0.11, 1.1, 6.3], "600 K": [0.006, 0.06, 0.57, 4.3], "900 K": [0.0038, 0.038, 0.37, 3.2]}, "c": {"300 K": [0.016, 0.16, 1.5, 10], "600 K": [0.0089, 0.089, 0.86, 6.6], "900 K": [0.0055, 0.055, 0.54, 4.6]}}, "fermi_level_below_the_valence_band_top_eV": {"300 K": [-0.11, -0.05, 0.02, 0.12], "600 K": [-0.31, -0.19, -0.07, 0.07], "900 K": [-0.54, -0.36, -0.18, 0.01]}, "conductivity_mass_in_electron_masses": {"300 K": [2.1, 2.2, 2.3, 3.7], "600 K": [4.0, 4.1, 4.2, 5.5], "900 K": [6.5, 6.5, 6.6, 7.6]}, "seebeck_mass_in_electron_masses": {"300 K": [2.0, 2.0, 2.1, 3.3], "600 K": [2.9, 2.9, 3.0, 3.4], "900 K": [3.4, 3.4, 3.4, 3.5]}, "highest_power_factor_over_relaxation_time_1e10_W_per_m_K2_s": {"300 K": 6.7, "600 K": 13, "900 K": 16}, "doping_at_that_power_factor_per_cm3": {"300 K": 9e+20, "600 K": 9e+20, "900 K": 1e+21}, "seebeck_coefficient_at_that_power_factor_microvolt_per_K": {"300 K": 99, "600 K": 166, "900 K": 210}, "with_a_coefficient_of_at_least_100_microvolt_per_K": {"highest_power_factor_over_relaxation_time_1e10_W_per_m_K2_s": {"300 K": 6.7}, "doping_at_that_power_factor_per_cm3": {"300 K": 8e+20}, "seebeck_coefficient_at_that_power_factor_microvolt_per_K": {"300 K": 100}}, "gap_of_these_bands_eV": 2.11}, "ground_state": {"method": "r²SCAN", "program": "dft", "energy_above_hull_meV_per_atom": 0, "magnetic_order": "none"}, "notes_on_the_results": {"notes": ["The bands have a gap of 2.11 eV, against a gap of 2.11 eV without spin–orbit coupling.", "Within 0.3 eV of their top, the valence bands have maxima at Γ (one valley), at the zone-boundary point k = (0.5, 0.5, 0) (3 valleys, 0.14 eV lower), at the zone-boundary point k = (0.5, 0.5, 0) (one valley, 0.20 eV lower), at the zone-boundary point k = (0, 1, 0.5) (one valley, in one spin–orbit branch, 0.29 eV lower) and further off at other points. Here k is in the reciprocal axes of the conventional cell. Valleys with a barrier of under 15 meV between them count as one. Where the coupling parts the spins, a valley that is named for a point may lie beside it.", "The highest power factor is sought among the dopings of 10¹⁷ to 10²¹ per cm³ that give the coefficient the carriers' own sign, and leave the Fermi level within 0.5 eV of the gap. At 900 K it is still rising at one of those limits. At 300 K its coefficient is under 100 μV/K in size, so the carriers' own conduction of heat would leave a poor thermoelectric."]}, "run_times": {"this_property": ["r²SCAN+SOC single point with band energies, 2 runs (22 atoms, 32 k-points): 46 s (bands at 23 k-points) and 2.3 min (bands at 92 k-points) on 16 vCPUs (Intel Xeon).", "BoltzTraP2, band interpolation and Boltzmann transport (22 atoms, 36 bands, 87 irreducible k-points): 6 s on 4 vCPUs (Intel Xeon).", "BoltzTraP2, band interpolation and search for valleys (22 atoms, 36 bands, 87 irreducible k-points): 2 s on 4 vCPUs (Intel Xeon).", "Together these used 50 vCPU-minutes."]}}